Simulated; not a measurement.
{"formula": "BaScP", "space_group": "P4/nmm", "property": "a calculation that gave no result", "of": {"calculation": "magnetocrystalline anisotropy", "settings": {"functional": "r2SCAN", "self-consistent": false}}, "method": {"name": "magnetocrystalline anisotropy, for the crystal as relaxed in r²SCAN+rVV10", "program": "dft"}, "caution": "The crystal's structure or ground state is in some doubt; see the notes after the results.", "structure": {"origin_choice": 2, "cell": {"a": 4.261, "c": 10.315}, "sites": [["Ba", "2c", 0.25, 0.25, 0.3075], ["Sc", "2a", 0.75, 0.25, 0], ["P", "2c", 0.25, 0.25, 0.8422]], "relaxed_in": "r²SCAN+rVV10", "starting_structure": "a calculated one from the Alexandria database"}, "ground_state": {"method": "r²SCAN+rVV10", "program": "dft", "energy_above_hull_meV_per_atom": 41, "magnetic_order": "ferromagnetic"}, "notes_on_the_results": {"notes": ["The anisotropy is not settled, since the spins' response to spin–orbit coupling could not be solved.", "The remaining notes are on the crystal's structure and ground state.", "DFT often gives a metal weak moments that the real one lacks, so this one's may not be real."]}, "run_times": {"this_calculation": ["r²SCAN single point with force-theorem magnetic anisotropy, stopped by an error (6 atoms, 216 k-points, spin-polarised): 28 s on 16 vCPUs (AMD EPYC)."]}}